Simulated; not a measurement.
{"formula": "Ti4PdIn", "space_group": "P4/mmm", "property": "orbital make-up of the electronic states", "method": {"name": "r²SCAN, with Löwdin's projections of the states", "program": "our DFT code", "known_error": "In our tests on 61 crystals, our DFT code and VASP agreed within 0.05 eV on a centre and 1 point on a share nine times in ten, but another choice of orbitals often changes a share by 10 to 60% of itself, and typically moves a centre by 0.1 eV, or by 0.3 for an early metal's d and 0.7 for a metal's p."}, "notes": ["Our DFT code projects the states on free atoms' orbitals, made orthogonal by Löwdin's method, and our own script averages over energy, so counts and shares are approximate.", "A shell's centre is the mean energy of the middle 80% of its filled states, over all its element's atoms, and its marks are the means around their 10% and 90% points. Its count includes its share of the bonds, so a formally empty shell has one too.", "Energies are from the Fermi level, and states are counted down to −12 eV, or −17 for Ti 3d, In 5s and In 5p. A shell may have gaps between its marks, so its centre is a mean and needn't be a level. Weight in a distant band can pull a mark far out, and the centre too.", "Densities of states are of both spins, and are converged to about 5%, except beside narrow peaks and in dips. Those at the Fermi level are averaged over about 0.1 eV, so beside a steep edge they take in its tail.", "The rest of the states lies in shells that aren't named, such as most elements' outer s, or in no orbital, as between the atoms. Most metals' empty p shells aren't projected on, so their neighbours' counts and shares take in part of that weight.", "These states are calculated without spin–orbit coupling, which would split In 5p."], "values": {"filled_shells": {"Ti 3d": {"electrons_per_atom": 2.9, "centre_eV": -1.48, "lower_mark_eV": -3.9, "upper_mark_eV": -0.4}, "Pd 4d": {"electrons_per_atom": 9.2, "centre_eV": -4.07, "lower_mark_eV": -4.9, "upper_mark_eV": -2.6}, "In 5s": {"electrons_per_atom": 1.1, "centre_eV": -6.33, "lower_mark_eV": -8.8, "upper_mark_eV": -2.8}, "In 5p": {"electrons_per_atom": 2.5, "centre_eV": -3.08, "lower_mark_eV": -6.8, "upper_mark_eV": -0.9}}, "states_at_the_fermi_level_per_eV_per_atom": 0.61, "mean_states_per_eV_per_atom_in_ranges_from_the_fermi_level": {"−1.5 to 0 eV": 1.04, "−0.3 to 0 eV": 0.71, "0 to 0.3 eV": 0.65, "0 to 1.5 eV": 1.45}, "shares_at_the_fermi_level_percent": {"Ti 3d": 75, "In 5p": 6, "Pd 4d": 5, "the rest": 13}, "states_at_the_fermi_level_per_eV_per_atom_of_its_element": {"Ti 3d": 0.69, "Pd 4d": 0.2, "In 5s": 0.011, "In 5p": 0.23}}, "structure": {"cell": {"a": 3.133, "c": 10.526}, "sites": [["Ti", "2g", 0, 0, 0.3154], ["Ti", "2h", 0.5, 0.5, 0.1534], ["Pd", "1a", 0, 0, 0], ["In", "1d", 0.5, 0.5, 0.5]], "relaxed_in": "r²SCAN", "starting_structure": "a calculated one from the Alexandria database"}, "ground_state": {"method": "r²SCAN", "program": "our DFT code", "energy_above_hull_meV_per_atom": 22, "magnetic_order": "none"}, "notes_on_the_results": {"notes": ["Within 1.5 eV of the Fermi level the density of states, per eV and atom and averaged over about 0.1 eV, is highest (2.62) at +0.80 eV. It stays above half of that from +0.43 to +1.18 eV. Within 1.5 eV of the Fermi level it is lowest (0.51) at −0.55 eV."]}, "run_times": {"this_property": ["Our DFT code, r²SCAN single point with density of states (6 atoms, 484 k-points, 3,087-point k-mesh for the density of states): 30 s on 4 vCPUs (AMD EPYC)."]}}